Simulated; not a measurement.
{"formula": "Na2TlInSe4", "space_group": "I-4", "property": "band gap under pressure", "method": {"name": "r²SCAN+rVV10, from cells of slightly less and more volume with the shape and atoms relaxed, at 0 K", "program": "dft", "known_error": "In our tests of r²SCAN on nine mostly stiff crystals without moments, the gap's dE/d ln V was on average 1.0 eV from the measured one and its dE/dP 7 meV per GPa, though a soft crystal's error per GPa can be many times that."}, "notes": ["The slopes leave out spin–orbit coupling, which can change them.", "The remaining notes are on the crystal's structure and ground state.", "The gap in r²SCAN+rVV10 is typically 20 to 30% too narrow, by our tests."], "caution": "Some of these results are doubtful; see the notes after them.", "values": {"gap_slope_with_pressure_meV_per_GPa": null, "gap_slope_with_log_volume_eV": null, "least_direct_gap_slope_with_log_volume_eV": null, "hydrostatic_bulk_modulus_GPa": 16.0}, "structure": {"cell": {"a": 6.863, "c": 10.214}, "sites": [["Na", "2a", 0, 0, 0], ["Na", "2c", 0, 0.5, 0.25], ["Tl", "2b", 0, 0, 0.5], ["In", "2d", 0, 0.5, 0.75], ["Se", "8g", 0.2204, 0.2547, 0.6281]], "relaxed_in": "r²SCAN+rVV10", "starting_structure": "a calculated one from the Alexandria database"}, "ground_state": {"method": "r²SCAN+rVV10", "program": "dft", "energy_above_hull_meV_per_atom": 37, "band_gap_eV": 1.37, "band_gap_with_spin_orbit_eV": 1.33, "magnetic_order": "none"}, "notes_on_the_results": {"notes": ["With 2% less and more volume (steps of 0.02 in ln V), and the shape and atoms relaxed, the pressure changes by +0.31 and −0.33 GPa, which is a bulk modulus of 16.0 GPa. Each 1% of volume changes a by −0.30% and c by 1.60%.", "The r²SCAN+rVV10 gap changes by −21 meV when squeezed and by +9 meV when stretched. Those make no single slope. The squeezed side alone gives a dE/d ln V of 1.07 eV and the stretched side 0.47, and neither counts as a result.", "The least direct gap changes by −21 meV when squeezed and by +9 meV when stretched. Those make no single slope. The squeezed side alone gives a dE/d ln V of 1.07 eV and the stretched side 0.47, and neither counts as a result."]}, "run_times": {"this_property": ["r²SCAN+rVV10 relaxation in a fixed cell, 5 runs (8 atoms, 200 k-points): from 8 s (1 step) to 16 s (4 steps) on 16 vCPUs (Intel Xeon), summing to 60 s.", "r²SCAN+rVV10 single point with band energies, 3 runs (8 atoms, 4×4×4 k-mesh, bands at 39 k-points): 18 s each on 4 vCPUs (Intel Xeon), summing to 54 s.", "Together these used 20 vCPU-minutes."]}}